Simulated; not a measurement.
{"formula": "MnHfN2", "space_group": "I4_1/amd", "property": "magnetocrystalline anisotropy and orbital moments", "method": {"name": "r²SCAN with spin–orbit coupling, in the projected form, by second variation, summed by tetrahedra", "program": "dft", "known_error": "On 20 ferromagnetic metals in our tests, given their measured structures and orders, it had the measured easy direction for 16 and the anisotropy constant within a factor of two for 10, but another order can reverse its sign. r²SCAN has no unique form for spins that can tilt. On 60 random magnets with small cells, in the DFT code but with smearing, older PAW data and coarser k-meshes, the spin–orbit part in its multicollinear form, which we trust less, differed from the projected form's by a median of 21%, and had the other sign for 6. In the projected form, second variation came within 10% of self-consistent runs for 56 of the 58 of those that had both."}, "notes": ["The anisotropy field is 2K/M, the magnetic hardness is √(K/μ₀M²), and the bound on the energy product is for a coercivity as large as that field.", "With so heavy an element, second variation can be a third off a self-consistent result.", "The anisotropy is for 0 K, and includes the dipolar energy. We haven't tested the orbital moments against measurements.", "The remaining notes are on the crystal's structure and ground state.", "r²SCAN can give a metal moments that are too large, or that the real one lacks, and can choose the wrong order."], "caution": "The crystal's structure or ground state is in some doubt; see the notes after the results.", "values": {"anisotropy_constant_MJ_per_m3": 0.62, "anisotropy_energy_meV_per_magnetic_atom": 0.18, "easy_axis": "c", "direction_is_clear_of_the_k_point_error": true, "anisotropy_field_T": 1.4, "magnetic_hardness_parameter": 0.77, "bound_on_the_energy_product_kJ_per_m3": 263, "spin_magnetisation_T": 1.15, "orbital_moments_μB": {"spins along c": {"Mn": 0.002, "Hf": -0.01, "N": 0.002}, "spins along a": {"Mn": 0.004, "Hf": -0.004, "N": 0.0}}}, "structure": {"origin_choice": 2, "cell": {"a": 4.38, "c": 9.415}, "sites": [["Mn", "4a", 0, 0.75, 0.125], ["Hf", "4b", 0, 0.25, 0.375], ["N", "8e", 0, 0.25, 0.1388]], "relaxed_in": "r²SCAN", "starting_structure": "a calculated one from the Alexandria database"}, "ground_state": {"method": "r²SCAN", "program": "dft", "energy_above_hull_meV_per_atom": 6, "magnetic_order": "ferromagnetic"}, "notes_on_the_results": {"notes": ["Spin–orbit coupling is added to the collinear state by second variation. In r²SCAN the spin moments within atomic spheres are Mn 3.87, N 0.11 μB.", "The easy axis is c. Spins at right angles to it, along a, cost 0.175 meV per magnetic atom more, so K = 0.62 MJ/m³, to within about 0.01 from the k-points and how they are summed.", "In meV per magnetic atom, the energy along a less that along c is made of +0.150 from spin–orbit coupling in second variation with smearing, +0.002 from removing the smearing and +0.023 from the dipolar fields between the atoms (without a sample's shape). Half the change in each element's spin–orbit energy is Mn +0.137, Hf +0.011, N +0.003. That splits what two elements cause together equally between them, and would add up to the first part if second order were exact.", "Orbital moments are means over a site's atoms, projected on orthogonalised (Löwdin) atomic orbitals, in second variation, and positive where parallel to the atom's spin.", "The dipolar part is summed over the spin density of the run without spin–orbit coupling. It leaves out each atom's field on itself, taking an atom to be all the points that lie nearest to it. With touching spheres as the atoms, it would be +0.033 meV per magnetic atom, in place of +0.023.", "In its projected form, r²SCAN sees the spin density only along the direction that is being tested, so a tilt of the spins away from that direction has no exchange field.", "The finest k-mesh has 3,456 points. The directions' energies are summed on it by tetrahedra, which have no smearing but converge more slowly with the k-mesh. The density, the spin and orbital moments and the elements' shares have a Gaussian smearing of 0.1 eV. The PAW data and the cutoff, of 561 eV, are the defaults of the DFT code.", "The remaining notes are on the crystal's structure and ground state.", "The gap depends on the magnetic order: on the k-points of the final runs in r²SCAN, an order with opposed spins at +13.7 meV per Mn has a gap of about 0.5 eV, where the given order has none."]}, "run_times": {"this_property": ["r²SCAN single point (8 atoms, 432 k-points, spin-polarised): 35 s on 4 vCPUs (Intel Xeon).", "NumPy and SciPy, dipolar sum over the spin density: 7 s on 4 vCPUs (Intel Xeon).", "r²SCAN single point with force-theorem magnetic anisotropy, continued from the converged state (8 atoms, 432 k-points, 3,456-point k-mesh for the non-self-consistent bands, spin-polarised): 4.2 min on 4 vCPUs (Intel Xeon).", "Together these used 19 vCPU-minutes."]}}